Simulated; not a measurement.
{"formula": "CuTaF6", "space_group": "I4/m", "property": "spin–orbit splittings at the band edges", "method": {"name": "r²SCAN with spin–orbit coupling", "program": "dft", "known_error": "In our tests on 11 semiconductors with no atom heavier than tellurium, r²SCAN's split-off energies were typically 5% under the measured ones (in Carrier and Wei, arXiv:cond-mat/0403409), while its gaps are usually too narrow, and its spin splittings have had only one test against measurement (Sakano et al., arXiv:1205.3005)."}, "notes": ["The bands, and so the gap, were made self-consistent with spin–orbit coupling, with no atom moved.", "The crystal has an inversion, which with time reversal keeps every level twofold, so no band's spins are split.", "Coordinates of k are in the reciprocal axes of the conventional cell.", "The remaining notes are on the crystal's structure and ground state.", "r²SCAN puts Cu's and Ag's filled d levels too high, so such a compound's gap is typically 1 to 2 eV too narrow, and can close.", "With spin–orbit coupling a gap in r²SCAN is usually too narrow, so it needn't be nearer the real one than the gap without."], "structure": {"cell": {"a": 5.615, "c": 8.192}, "sites": [["Cu", "2a", 0, 0, 0], ["Ta", "2b", 0, 0, 0.5], ["F", "4e", 0, 0, 0.2666], ["F", "8h", 0.2072, 0.3252, 0]], "relaxed_in": "r²SCAN", "starting_structure": "a calculated one, made by putting other elements into a structure from the Materials Project or the Crystallography Open Database and relaxing it with the learned potential PET-OMat"}, "values": {"r²SCAN_gap_without_the_coupling_eV": 1.33, "r²SCAN_gap_with_the_coupling_eV": 1.16, "valence_spin_splitting_meV": 0, "valence_spin_splitting_coefficient_α_eV_Å": 0, "conduction_split_off_energy_eV": 0.48, "conduction_spin_splitting_meV": 0, "conduction_spin_splitting_coefficient_α_eV_Å": 0}, "ground_state": {"method": "r²SCAN", "program": "dft", "energy_above_hull_meV_per_atom": 67, "magnetic_order": "none"}, "notes_on_the_results": {"notes": ["Without the coupling, the conduction edge at the zone-boundary point k = (0.5, 0, 0.5) has three levels within 80 meV. With it, the second pair of levels there lies 64 meV higher than the first, and the third 520 meV higher. That fits one threefold level which the crystal field has split, with a split-off energy of 484 meV, though the levels' orbitals weren't examined.", "Without the coupling, the valence edge isn't a threefold level that lies clear of the other bands, so it gets no split-off energy.", "The remaining notes are on the crystal's structure and ground state.", "The crystal's relaxation began in space group C2/m with 8 atoms in the primitive cell, and ended within 0.03 Å of the higher symmetry of space group I4/m."]}, "run_times": {"this_property": ["r²SCAN+SOC single point with band energies (8 atoms, 4×4×4 k-mesh, with a search for the band edges over many further k-points): 7 s on 16 vCPUs (AMD EPYC)."]}}